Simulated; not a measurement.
{"formula": "CuAu5", "space_group": "P4/mmm", "property": "electric field gradients and quadrupole couplings", "method": {"name": "r²SCAN", "program": "dft", "known_error": "In our tests on 74 crystals, 83 quadrupole couplings of various elements lay typically 10% from the measured ones, and within 25% four times in five, though small ones can be far off."}, "notes": ["Spin–orbit coupling is left out, which can move the gradients at and beside Au. In our tests it moved some heavy elements' by next to nothing, and Bi's in Bi₂Se₃ by over half."], "caution": "Some of these results are doubtful; see the notes after them.", "values": {"sites": null}, "structure": {"cell": {"a": 2.918, "c": 11.657}, "sites": [["Cu", "1a", 0, 0, 0], ["Au", "1d", 0.5, 0.5, 0.5], ["Au", "2g", 0, 0, 0.3235], ["Au", "2h", 0.5, 0.5, 0.1451]], "relaxed_in": "r²SCAN", "starting_structure": "a calculated one from the Alexandria database"}, "ground_state": {"method": "r²SCAN", "program": "dft", "energy_above_hull_meV_per_atom": 1, "magnetic_order": "none"}, "notes_on_the_results": {"notes": ["The gradients are for atoms at rest. Vzz is the tensor's principal value of largest size, in 10²¹ V/m², and η its asymmetry. C_Q is the size of eQVzz/h, for ¹⁹⁷Au, which has spin 3/2 and Q = +547 mb (Stone, IAEA, INDC(NDS)-0833, 2021). A site's number counts its element's sites in the structure's order. None is given as a value, since a gradient at Au didn't settle.", "The gradient at Au1 didn't settle, since its Vzz of about +0.10 changes by 0.55 on a coarser mesh of k-points.", "The gradient at Au2 didn't settle, since its Vzz of about −0.28 changes by 0.15 on a coarser mesh of k-points.", "At Au3, Vzz = +2.28 along c and η = 0, so ¹⁹⁷Au has C_Q = 30.1 MHz and its NQR line at 15.1 MHz. A coarser mesh of k-points changes it by 8%.", "By Löwdin's projections, Au3's d orbitals hold 9.77 electrons, and dxy + dx²−y² − (dxz + dyz)/2 − dz² is 0.00, with z along the axis of Vzz. These counts move charge from anions to cations, so they compare only between sites with like neighbours, and to about 0.03 electron. A positive imbalance makes Vzz more positive, but uneven p orbitals, which aren't counted, often outweigh it.", "Vzz at other sites: Cu −0.30.", "At another element's site that isn't called unsure, a coarser mesh of k-points may change the gradient by up to a quarter, or by 0.04 × 10²¹ V/m² where it is small."]}, "run_times": {"this_property": ["r²SCAN single point with electric field gradients (6 atoms, 3,920 k-points, 800 eV cutoff): 18 s on 16 vCPUs (AMD EPYC).", "r²SCAN single point with electric field gradients (6 atoms, 1,936 k-points, 800 eV cutoff): 33 s on 4 vCPUs (AMD EPYC).", "r²SCAN single point (6 atoms, 864 k-points): 14 s on 4 vCPUs (AMD EPYC).", "Together these used 7.9 vCPU-minutes."]}}